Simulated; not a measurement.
{"formula": "Ti", "space_group": "P6_3/mmc", "property": "the elastic constants, and the bulk, shear and Young's moduli, in a hybrid", "method": {"name": "small strains in a hybrid, starting from the crystal as relaxed in PBE0", "program": "dft", "run_in": "PBE0", "as_run": ["The DFT code strained the relaxed crystal in PBE0. Its stresses are corrected for a coarse k-mesh by runs of r²SCAN. r²SCAN has next to no gap there, so that correction is rough. With unscreened exchange a metal's shear constants may be further off."], "in_general": "The crystal is strained slightly along each independent direction, in the hybrid that relaxed it and its own magnetic order. Each cell's atoms are relaxed on a coarse k-mesh, and r²SCAN's change of stress on a fine one corrects for that, except in a magnetic or correlated insulator, or where a strain nearly closes r²SCAN's gap. The moduli are Hill's means at 0 K. The DFT code relaxes the crystal and each strained cell's atoms, and gives the stresses. Our own scripts combine them and fit the constants.", "caveats": ["Those differ slightly, which adds to the error of any difference between the runs, and can by itself fail a check."]}, "caution": "Some of these results are doubtful; see the notes after them.", "structure": {"cell": {"a": 2.925, "c": 4.633}, "sites": [["Ti", "2c", "1/3", "2/3", 0.25]], "relaxed_in": "PBE0", "starting_structure": "a measured one from the Crystallography Open Database"}, "values": {"bulk_modulus_in_GPa": 130, "shear_modulus_in_GPa": 85, "Young's_modulus_in_GPa": 209}, "notes_on_the_results": {"notes": ["The DFT code strained the relaxed crystal in PBE0. Its stresses are corrected for a coarse k-mesh by runs of r²SCAN. r²SCAN has next to no gap there, so that correction is rough. With unscreened exchange a metal's shear constants may be further off.", "Elastic constants in GPa (atoms relaxed under strains of about 2%, x along a and y in the plane of a and b): C₁₁ = 242, C₁₂ = 76.5, C₁₃ = 69.5, C₃₃ = 256, C₄₄ = 83.5.", "A polycrystal, by Hill's mean: bulk modulus 130 GPa, shear modulus 84.8 GPa, Young's modulus 209 GPa, Poisson's ratio 0.23.", "With 2,250 k-points on the coarse mesh in place of 1,521, the bulk and shear moduli are 129 and 79.6 GPa, and single strains' stiffnesses move by up to 12%.", "Held at the hybrid's lattice and not its own, and with its atoms relaxed, r²SCAN gives a bulk modulus of 121 GPa and a shear modulus of 54.2 GPa."], "on_the_method": {"caveats": ["With 2,250 k-points on the coarse mesh in place of 1,521, the bulk and shear moduli are 129 and 79.6 GPa, and single strains' stiffnesses move by up to 12%."]}}, "run_times": {"this_calculation": ["r²SCAN relaxation in a fixed cell for the elastic constants, 5 runs (2 atoms, 14,112 k-points): from 4 s (1 step) to 90 s (3 steps) on 16 vCPUs, summing to 3.0 min.", "PBE0 relaxation in a fixed cell for the elastic constants, 4 runs (2 atoms, 1,521 k-points): from 26 s (1 step) to 10 min (10 steps) on 16 vCPUs (AMD EPYC), summing to 21 min.", "r²SCAN single point for the elastic constants, 8 runs (2 atoms): from 5 s to 18 s (both of those: 1,521 k-points) on 4 vCPUs (Intel Xeon), summing to 82 s.", "r²SCAN single point for the elastic constants, 2 runs (2 atoms, 14,112 k-points): 11 to 12 s each on 4 vCPUs (Intel Xeon).", "r²SCAN single point for the elastic constants, 2 runs (2 atoms, 14,112 k-points): 13 to 16 s each on 16 vCPUs (Intel Xeon).", "PBE0 single point for the elastic constants, 4 runs (2 atoms, 2,250 k-points): 41 s to 5.6 min each on 16 vCPUs, summing to 11 min.", "Together these used 9.5 vCPU-hours."]}}